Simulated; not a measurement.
{"formula": "Y3Cu2Zn7", "space_group": "R-3m", "property": "relaxed structure and formation energy", "method": {"name": "r²SCAN", "program": "dft", "known_error": "On alloys and other crystals with few anions or none in our tests, it missed measured formation enthalpies by 0.05 eV per atom and volumes by 1.5% on average. Its competing phases and elements may have used any of our builds. Put on one zero, their energies agreed within 0.13 meV per atom in nine of ten, but about one magnetic run in fifty ended in another state."}, "notes": ["A learned potential took the relaxation's first steps, and DFT finished it. No distortion of lower symmetry was looked for, except any that an order of spins or orbitals brings, so the crystal may be unstable against one.", "The hull is built from a list of measured and predicted phases of these elements, in the same method. Most of those were relaxed by a learned potential and then loosely by DFT, which in a few left the potential's cell as it was.", "In our tests the cohesive energies of 22 transition metals missed by 0.4 eV per atom on average, and a compound carries its elements' errors in proportion.", "The states at the Fermi level are averaged over about 0.1 eV.", "A label such as Y1 counts that element's sites, in the structure's order.", "The formation energy is relative to hcp Y (ferromagnetic in r²SCAN, unlike the real metal; the moments lower that metal by about 40 meV per Y atom), fcc Cu and hcp Zn.", "Our list of phases has no other structure of this formula, so none was compared."], "values": {"formation_energy_eV_per_atom": -0.344, "energy_above_hull_meV_per_atom": 53, "cohesive_energy_eV_per_atom": 2.88, "band_gap_eV": 0.0, "states_at_fermi_level_per_eV_per_atom": 0.54, "unenhanced_sommerfeld_coefficient_mJ_per_K2_per_mol_of_atoms": 1.28, "density_g_per_cm3": 6.82, "volume_Å3_per_atom": 17.28, "magnetic_order": "none", "dimensions_of_bonding": 3, "is_polar": false, "nearest_neighbours_Å": {"Cu–Zn": 2.53, "Zn–Zn": 2.63, "Y–Cu": 3.07, "Y–Zn": 3.08}, "neighbours": {"Y1": "6 Cu at 3.07 Å, 12 Zn at 3.34 Å and 2 Y at 3.58 Å", "Y2": "12 Zn (6 at 3.08, 3 at 3.14 and 3 at 3.25 Å) and 4 Y (3 at 3.34 and 1 at 3.58 Å)", "Cu": "6 Zn (3 at 2.53 and 3 at 2.55 Å), 3 Y at 3.07 Å and 3 Cu at 3.07 Å", "Zn1": "6 Zn at 2.71 Å and 6 Y at 3.14 Å [icosahedron]", "Zn2": "2 Cu at 2.53 and 2.55 Å, 5 Zn (2 at 2.63, 2 at 2.69 and 1 at 2.71 Å) and 5 Y (2 at 3.08, 1 at 3.25 and 2 at 3.34 Å) [icosahedron]"}, "lowest_mixture_of_other_formulas": [{"formula": "YZn2", "space_group": "Imma", "share_of_atoms": 0.5, "formation_energy_eV_per_atom": -0.453, "structure_is_by_analogy": true}, {"formula": "YCu2Zn3", "space_group": "P6/mmm", "share_of_atoms": 0.5, "formation_energy_eV_per_atom": -0.342, "structure_is_by_analogy": true}], "energy_above_that_mixture_meV_per_atom": 53}, "structure": {"cell": {"a": 5.316, "c": 25.425}, "sites": [["Y", "3a", 0, 0, 0], ["Y", "6c", 0, 0, 0.1408], ["Cu", "6c", 0, 0, 0.3343], ["Zn", "3b", 0, 0, 0.5], ["Zn", "18h", 0.1647, 0.8353, 0.2539]], "relaxed_in": "r²SCAN", "before_relaxation": {"source": "a calculated one from the Alexandria database", "space_group": "R-3m", "cell": {"a": 5.367, "c": 25.796}, "sites": [["Y", "3a", 0, 0, 0], ["Y", "6c", 0, 0, 0.1408], ["Cu", "6c", 0, 0, 0.3344], ["Zn", "3b", 0, 0, 0.5], ["Zn", "18h", 0.1646, 0.8354, 0.2535]]}}, "notes_on_the_results": {"notes": ["No lower state came from starting with parallel or opposed spins."]}, "run_times": {"relaxation_and_ground_state": ["The learned potential PET-MAD, first guess at the structure, which DFT may not use (12 atoms): 9 s on 4 vCPUs (Intel Xeon).", "r²SCAN single point, 9 runs (12 atoms): from 9 s (196 k-points, light settings) to 26 s (196 k-points, spin-polarised, light settings) on 4 vCPUs, summing to 2.4 min.", "r²SCAN single point, 3 runs (24 atoms, spin-polarised, light settings): from 14 s (98 k-points) to 29 s (100 k-points) on 16 vCPUs, summing to 59 s.", "r²SCAN relaxation, 2 runs (12 atoms, 4 steps): 8 s (196 k-points) and 10 s (500 k-points) on 16 vCPUs (AMD EPYC).", "r²SCAN single point with band energies (12 atoms, 256 k-points, bands at 150 k-points): 12 s on 16 vCPUs (AMD EPYC).", "Together these used 34 vCPU-minutes."]}}